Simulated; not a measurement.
{"formula": "MgIr2O6", "space_group": "P4_2/mnm", "property": "band gap", "method": {"name": "HSE06, without phonons or spin–orbit coupling", "program": "dft", "known_error": "In our one test on a magnet of a 4d or 5d metal HSE06's gap was about 2 eV wider than the measured one, and in 44 magnetic insulators of 3d metals it missed by 0.7 eV on average."}, "notes": ["HSE06 with spin–orbit coupling isn't set up here for magnets.", "Spin–orbit coupling, which is left out, may change this gap.", "An atomic sphere holds only a third to three quarters of a 4d or 5d ion's spin.", "The remaining notes are on the crystal's structure and ground state.", "Without a U, r²SCAN can turn an insulating oxide or halide with moments into a metal.", "The magnetic orders were compared without spin–orbit coupling, which is strong on Ir, and can change which is lowest.", "r²SCAN can give a metal moments that are too large, or that the real one lacks, and can choose the wrong order."], "caution": "Some of these results are doubtful; see the notes after them.", "structure": {"cell": {"a": 4.519, "c": 9.289}, "sites": [["Mg", "2a", 0, 0, 0], ["Ir", "4e", 0, 0, 0.3318], ["O", "4f", 0.3137, 0.3137, 0], ["O", "8j", 0.3008, 0.3008, 0.3306]], "relaxed_in": "r²SCAN", "starting_structure": "a guess, made by putting other elements into another crystal's structure, and relaxing or resizing it with learned potentials"}, "values": {"band_gap_eV": 1.0, "gap_type": "direct", "valence_top_at": "A", "conduction_bottom_at": "A", "least_direct_gap_eV": 1.0, "band_gap_with_spin_orbit_eV": null, "sizes_of_the_largest_moments_within_atomic_spheres_μB": {"Ir": 0.74}}, "ground_state": {"method": "r²SCAN", "program": "dft", "energy_above_hull_meV_per_atom": 0, "band_gap_eV": 0.0, "band_gap_with_spin_orbit_eV": 0.0, "magnetic_order": "antiferromagnetic"}, "notes_on_the_results": {"notes": ["HSE06 can hold up moments and open a false gap in a compound of a 4d or 5d metal that is really a metal, as many ruthenates and molybdates are.", "The structure was relaxed as a metal's, since r²SCAN leaves it no gap.", "The remaining notes are on the crystal's structure and ground state.", "Spin–orbit coupling takes the ground state's density of states at the Fermi level from 0.22 to 0.16 per eV per atom.", "By the formula's charges, its Ir has four 5d electrons, and in an octahedron spin–orbit coupling usually leaves such an ion with no moment (J = 0). So the real crystal may well have no moments on Ir, and no order of them. In our tests K₂OsBr₆ and Ba₂YIrO₆ kept their moments even with the coupling, though both are really non-magnetic (Warzanowski et al., doi:10.1103/PhysRevB.108.125120, 2023; and Hammerath et al., arXiv:1707.06027, 2017).", "Spin–orbit coupling takes the ground state's largest spin moment from 0.38 to 0.14 μB."]}, "run_times": {"this_property": ["HSE06 single point with band energies, 2 runs (18 atoms, 72 k-points, spin-polarised): 1.7 min (bands at 6 k-points) and 2.6 min (bands at 3 k-points) on 16 vCPUs (AMD EPYC)."]}}